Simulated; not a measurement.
{"formula": "Ti3TaRh", "space_group": "C2/m", "property": "relaxed structure and formation energy", "method": {"name": "r²SCAN", "program": "dft", "known_error": "On alloys and other crystals with few anions or none in our tests, it missed measured formation enthalpies by 0.05 eV per atom and volumes by 1.5% on average. Its competing phases and elements may have used any of our builds. Put on one zero, their energies agreed within 0.13 meV per atom in nine of ten, but about one magnetic run in fifty ended in another state."}, "notes": ["A learned potential took the relaxation's first steps, and DFT finished it. No distortion of lower symmetry was looked for, except any that an order of spins or orbitals brings, so the crystal may be unstable against one.", "The values with spin–orbit coupling rest on a further run, with no atom moved. All the others leave it out.", "The hull is built from a list of measured and predicted phases of these elements, in the same method. Most of those were relaxed by a learned potential and then loosely by DFT, which in a few left the potential's cell as it was.", "In our tests the cohesive energies of 22 transition metals missed by 0.4 eV per atom on average, and a compound carries its elements' errors in proportion.", "The states at the Fermi level are averaged over about 0.1 eV.", "A label such as Ti1 counts that element's sites, in the structure's order.", "The formation energy is relative to ω-Ti (lower in r²SCAN than its usual form), bcc Ta and fcc Rh.", "Our list of phases has no other structure of this formula, so none was compared."], "values": {"formation_energy_eV_per_atom": -0.351, "energy_above_hull_meV_per_atom": 51, "cohesive_energy_eV_per_atom": 5.84, "band_gap_eV": 0.0, "states_at_fermi_level_per_eV_per_atom": 1.04, "unenhanced_sommerfeld_coefficient_mJ_per_K2_per_mol_of_atoms": 2.46, "density_g_per_cm3": 8.78, "volume_Å3_per_atom": 16.17, "magnetic_order": "none", "formation_energy_with_spin_orbit_eV_per_atom": -0.355, "band_gap_with_spin_orbit_eV": 0.0, "states_at_fermi_level_with_spin_orbit_per_eV_per_atom": 1.03, "dimensions_of_bonding": 3, "is_polar": false, "nearest_neighbours_Å": {"Ti–Rh": 2.64, "Ti–Ta": 2.79}, "neighbours": {"Ti1": "4 Rh (2 at 2.68 and 2 at 2.71 Å), 4 Ta (2 at 2.81 and 2 at 2.84 Å) and 5 Ti at 3.04 to 3.16 Å", "Ti2": "3 Rh (2 at 2.64 and 1 at 3.28 Å), 8 Ti at 2.73 to 3.09 Å and 2 Ta at 2.79 Å", "Ti3": "2 Rh at 2.70 Å, 3 Ta (2 at 2.83 and 1 at 3.12 Å) and 8 Ti at 2.86 to 3.14 Å", "Ta": "9 Ti at 2.79 to 3.12 Å, 3 Ta (2 at 3.08 and 1 at 3.17 Å) and 2 Rh at 3.32 and 3.37 Å", "Rh": "9 Ti (8 at 2.64 to 2.71 and 1 at 3.28 Å), 3 Rh (2 at 3.08 and 1 at 3.10 Å) and 2 Ta at 3.32 and 3.37 Å"}, "lowest_mixture_of_other_formulas": [{"formula": "Ti2Rh", "space_group": "I4/mmm", "share_of_atoms": 0.6, "formation_energy_eV_per_atom": -0.667, "structure_is_from": "the Materials Project"}, {"formula": "Ta", "space_group": "P-42_1m", "share_of_atoms": 0.2, "formation_energy_eV_per_atom": -0.01, "lies_below_the_elements_reference": true, "structure_is_from": "the Materials Project"}, {"formula": "Ti", "share_of_atoms": 0.2}], "energy_above_that_mixture_meV_per_atom": 51}, "structure": {"cell": {"a": 16.082, "b": 3.08, "c": 6.687, "beta": 102.41}, "sites": [["Ti", "4i", 0.001, 0, 0.2367], ["Ti", "4i", 0.1927, 0, 0.8695], ["Ti", "4i", 0.2008, 0, 0.3359], ["Ta", "4i", 0.3991, 0, 0.4499], ["Rh", "4i", 0.4013, 0, 0.947]], "relaxed_in": "r²SCAN", "before_relaxation": {"source": "a calculated one from the Alexandria database", "space_group": "C2/m", "cell": {"a": 16.19, "b": 3.094, "c": 6.667, "beta": 102.27}, "sites": [["Ti", "4i", 0.0005, 0, 0.2382], ["Ti", "4i", 0.194, 0, 0.8653], ["Ti", "4i", 0.1999, 0, 0.3372], ["Ta", "4i", 0.3992, 0, 0.4501], ["Rh", "4i", 0.4007, 0, 0.9469]]}}, "notes_on_the_results": {"notes": ["No lower state came from starting with parallel or opposed spins."]}, "run_times": {"relaxation_and_ground_state": ["The learned potential PET-MAD, first guess at the structure, which DFT may not use (10 atoms): 17 s on 4 vCPUs (AMD EPYC).", "r²SCAN single point, 4 runs (10 atoms): from 12 s (225 k-points, light settings) to 16 s (60 k-points, spin-polarised) on 4 vCPUs (AMD EPYC), summing to 57 s.", "r²SCAN single point, 18 runs: from 10 s (10 atoms, 225 k-points, spin-polarised, light settings) to 47 s (20 atoms, 120 k-points, spin-polarised, light settings) on 16 vCPUs (AMD EPYC), summing to 5.0 min.", "r²SCAN relaxation (10 atoms, 240 k-points, 6 steps): 20 s on 16 vCPUs (AMD EPYC).", "r²SCAN single point with band energies (10 atoms, 360 k-points, bands at 424 k-points): 16 s on 16 vCPUs (AMD EPYC).", "r²SCAN single point with density of states (10 atoms, 144 k-points, 1,152-point k-mesh for the density of states): 15 s on 16 vCPUs (AMD EPYC).", "r²SCAN+SOC single point with density of states (10 atoms, 144 k-points, 1,152-point k-mesh for the density of states): 39 s on 16 vCPUs (AMD EPYC).", "Together these used 1.8 vCPU-hours."]}}